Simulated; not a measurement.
{"material": "amorphous SiO₂/largely crystalline HfO₂ with an oxide layer of 75% U and 25% Al", "family": "dipole layers between amorphous silica and largely crystalline hafnia", "design": {"dopant": "U", "codopant": "Al", "share": 25}, "added_cations_1e14_per_cm2": {"Al": 1.81, "U": 5.44}, "method": "Learned potentials made this structure. NEP89 quenched the two films, and PET-MAD relaxed them, and then, with every mass set to 25 u, melted the middle of the stack at 5000 K, held it at 3200 K for 4.5 ps, cooled it to 1400 K in 9 ps and then to 100 K, and relaxed it. r²SCAN at 500 eV (PAW, Γ point, dipole correction) then relaxed it for up to 12 steps, towards 0.12 eV/Å. Atoms tagged 0 stayed where the potentials put them, and those tagged 2 moved as one body. The undoped stacks' and crystalline oxides' values were calculated beforehand in the DFT code, with the same PAW files. A threshold shift is the vacuum step of a blank, which is the same stack with a layer of HfO₂, less this stack's.", "check_against_measurements": "This method missed its check: for six elements, differences between mean shifts were 0.32 V off, where 0.25 was allowed and predicting no change gives 0.44. That supports a large change's direction, and not its size. The other quantities are unchecked. Measured with Al alone, in other stacks: +40 mV for each 10¹⁴/cm² (Suarez-Segovia et al., IEEE Electron Device Letters), and +0.12 V for 0.56 nm of its oxide (Zheng et al., IEEE Transactions on Electron Devices, 2022). No measured shift was compared for U.", "limits": "There is no silicon channel, gate metal or fixed charge, and the layer was put at the interface by hand. The potentials have no explicit long-range electrostatics. PET-MAD's energies favour large dipoles more than r²SCAN's do, so it probably exaggerates differences between layers. The slab's free faces can set its gap. The melt's height is fixed by an assumed volume for each oxide, which the added thickness mostly repeats.", "note": "This is one small glass. Its step scatters from glass to glass by 0.6 to 1.2 V, depending on the layer, so only the mean of many is a prediction. A state's shares are as the DFT code divides it among the atoms, and another division would give other shares.", "zero_of_the_shifts": "The blank only adds HfO₂ to HfO₂, which should shift nothing, yet its vacuum step lies 0.26 ± 0.05 V from that of the stack with no layer, for an unknown cause. So the zero of these shifts is unsure by about that much, and those from the blank were mostly more negative than the measured ones. This layer's mean shift is negative from the blank and positive from the stack with no layer, so the calculation doesn't show which way it moves a threshold.", "threshold_shift_of_all_cells_V": {"mean": -0.113, "standard_error": 0.063, "cells": 118, "mean_from_the_stack_with_no_layer": 0.161}, "r2SCAN": {"vacuum_step_hafnia_less_silica_eV": -1.054, "slab_gap_eV": 1.198, "highest_filled_state_shares": {"Si": 0.0, "O": 0.95, "Hf": 0.05, "U": 0.0, "Al": 0.0}, "lowest_empty_state_shares": {"Si": 0.0, "O": 0.12, "Hf": 0.0, "U": 0.88, "Al": 0.0}, "threshold_shift_V": -0.213, "largest_force_left_eV_per_angstrom": 0.111, "dopants": {"Al": {"effective_coordination_number": 4.26, "oxygen_bond_angstrom": 1.813, "share_of_its_oxygens_on_Si": 0.22, "share_of_its_oxygens_on_Hf": 0.56}, "U": {"effective_coordination_number": 4.24, "oxygen_bond_angstrom": 1.995, "share_of_its_oxygens_on_Si": 0.19, "share_of_its_oxygens_on_Hf": 0.38}}, "Si_O_Si_bridges": 44, "oxygens_on_one_Si": 8, "O_O_bonds": 0}, "structure_from_the_learned_potentials": {"cell_angstrom": [10.5, 10.5, 30.0], "elements": "Si O Si O O O O O O Si O O Si O O O Si O O O Si O O O Si O O O O O Si O Si Si Si Si Si Si O O O O O Si Si O O O Si O O Si O Si Si O O Si O Si O O O O Si O O O O O Si O O O O Hf O O O O Hf O O Hf O Hf Hf O O O O O Hf O Hf O Hf O Hf Hf Hf O Hf O Hf O Hf O Hf O O Hf O O Hf O Hf O O O O O O Hf Hf Hf Hf O O O O Hf O O O O O O O O O Hf O O O O U O O O O O O O O U O O U O U O U U Al O O Al O O O O O", "tags": "11010110011110111000000011111010111100011100100100101001100110111001000112222112122212121111211211121212221122211211221112111221122222221111221211111111111111111111111111111", "positions_angstrom": [[9.939, 4.106, 15.069], [6.403, 1.331, 14.65], [9.562, 9.841, 6.471], [5.435, 5.716, 11.936], [8.583, 8.67, 5.863], [1.316, 9.074, 17.665], [9.924, 6.325, 18.77], [3.155, 3.699, 8.026], [9.185, 4.072, 5.766], [9.65, 5.11, 12.146], [9.897, 1.239, 10.294], [7.651, 9.259, 15.334], [7.678, 8.136, 9.663], [2.905, 9.26, 7.759], [1.526, 10.378, 9.697], [5.347, 3.164, 9.801], [2.401, 9.068, 9.304], [1.441, 1.63, 7.462], [7.373, 2.01, 5.946], [2.531, 6.176, 7.476], [7.741, 3.559, 6.397], [5.068, 5.57, 7.756], [2.299, 7.861, 5.535], [6.284, 1.317, 8.217], [0.45, 0.108, 10.864], [1.354, 2.974, 9.773], [9.29, 8.029, 9.694], [3.102, 4.55, 12.266], [5.428, 0.84, 11.27], [8.574, 0.166, 7.488], [6.369, 10.077, 11.659], [7.752, 3.458, 8.053], [3.762, 8.73, 11.856], [6.753, 2.639, 9.076], [3.849, 5.738, 11.498], [5.836, 2.421, 11.236], [7.122, 0.737, 6.961], [2.515, 6.272, 5.858], [0.587, 4.054, 7.481], [2.939, 1.961, 13.823], [9.154, 2.765, 14.631], [3.702, 9.012, 10.242], [2.121, 0.061, 5.558], [1.067, 1.28, 5.893], [6.949, 6.232, 11.814], [4.037, 5.784, 5.381], [10.129, 0.573, 5.558], [1.401, 7.82, 9.72], [3.575, 5.255, 8.31], [0.416, 9.106, 6.983], [3.575, 5.646, 9.882], [7.108, 8.424, 6.562], [7.02, 6.844, 10.328], [5.492, 5.781, 6.195], [1.964, 9.177, 6.433], [7.096, 9.473, 10.335], [3.324, 7.187, 12.049], [1.657, 3.068, 8.198], [7.347, 8.009, 8.121], [0.335, 2.458, 10.896], [7.563, 0.004, 12.669], [6.373, 9.893, 6.402], [10.374, 6.426, 11.497], [10.263, 3.71, 11.655], [0.058, 7.796, 10.642], [0.985, 2.749, 5.184], [1.237, 5.369, 5.31], [7.393, 2.374, 10.579], [6.233, 7.219, 5.929], [6.572, 4.59, 5.869], [0.334, 4.105, 5.881], [5.307, 8.995, 12.285], [5.379, 6.482, 19.339], [2.411, 8.2, 22.996], [0.648, 3.267, 24.811], [4.16, 7.086, 23.283], [5.906, 5.68, 22.797], [9.248, 8.927, 19.278], [4.141, 1.797, 21.156], [7.664, 0.46, 24.748], [6.022, 8.057, 20.498], [4.156, 3.271, 24.809], [0.654, 0.458, 24.754], [4.154, 1.836, 23.284], [0.434, 6.867, 21.092], [0.66, 7.084, 23.289], [2.832, 9.193, 20.87], [7.652, 3.27, 24.807], [4.765, 9.717, 20.424], [0.895, 3.843, 15.799], [9.568, 10.318, 16.854], [3.829, 4.146, 15.045], [9.402, 4.419, 24.384], [7.32, 4.676, 18.526], [3.382, 5.786, 19.395], [2.398, 0.423, 22.799], [9.418, 10.438, 20.741], [6.508, 8.739, 18.531], [8.119, 2.713, 19.174], [2.402, 4.418, 24.384], [2.218, 2.258, 20.218], [5.904, 2.951, 22.989], [0.551, 8.005, 19.13], [4.152, 5.71, 24.75], [0.65, 1.833, 23.282], [4.166, 8.519, 24.811], [9.315, 5.867, 20.7], [2.775, 4.195, 20.284], [5.905, 4.42, 24.378], [7.66, 8.519, 24.809], [5.91, 8.203, 22.987], [2.626, 0.008, 17.35], [0.612, 1.684, 21.184], [9.403, 5.679, 22.803], [2.8, 3.94, 16.643], [5.163, 6.964, 16.592], [9.413, 9.672, 24.38], [9.414, 8.201, 22.996], [1.832, 5.394, 17.913], [0.762, 9.425, 20.714], [2.544, 7.737, 19.505], [0.665, 8.516, 24.816], [9.512, 4.042, 19.879], [5.899, 0.864, 20.698], [10.454, 4.543, 17.914], [7.655, 1.835, 23.278], [5.913, 9.668, 24.379], [7.38, 9.805, 20.821], [4.271, 4.742, 17.873], [5.907, 0.427, 22.797], [7.651, 5.712, 24.756], [7.66, 7.086, 23.283], [4.157, 0.46, 24.752], [2.401, 2.947, 22.999], [9.408, 0.426, 22.792], [2.396, 5.675, 22.801], [4.154, 7.46, 21.261], [7.678, 6.958, 21.106], [1.134, 2.7, 18.456], [8.048, 7.307, 17.03], [0.654, 5.708, 24.761], [2.411, 9.669, 24.384], [7.761, 1.86, 21.083], [9.402, 2.954, 22.991], [9.914, 5.153, 13.765], [6.214, 3.431, 16.503], [8.199, 0.741, 14.546], [10.052, 0.205, 14.144], [2.628, 0.35, 19.394], [2.692, 9.681, 12.646], [0.064, 9.198, 11.547], [9.273, 2.862, 17.462], [3.451, 2.113, 17.148], [7.003, 5.875, 15.116], [6.209, 1.932, 18.99], [5.535, 1.74, 16.772], [2.869, 9.912, 15.343], [9.39, 5.162, 16.207], [8.417, 7.039, 14.861], [4.808, 0.012, 17.13], [6.229, 5.804, 17.419], [7.56, 7.279, 12.891], [8.024, 9.398, 17.52], [1.785, 0.417, 14.118], [3.885, 3.504, 13.414], [1.187, 1.053, 16.347], [9.96, 7.925, 14.705], [10.414, 1.484, 17.579], [7.439, 0.912, 16.881], [9.386, 1.055, 19.092], [1.051, 1.297, 11.924], [8.066, 5.023, 11.86], [5.38, 3.059, 12.606]]}, "structure_after_r2SCAN": {"cell_angstrom": [10.5, 10.5, 30.0], "elements": "Si O Si O O O O O O Si O O Si O O O Si O O O Si O O O Si O O O O O Si O Si Si Si Si Si Si O O O O O Si Si O O O Si O O Si O Si Si O O Si O Si O O O O Si O O O O O Si O O O O Hf O O O O Hf O O Hf O Hf Hf O O O O O Hf O Hf O Hf O Hf Hf Hf O Hf O Hf O Hf O Hf O O Hf O O Hf O Hf O O O O O O Hf Hf Hf Hf O O O O Hf O O O O O O O O O Hf O O O O U O O O O O O O O U O O U O U O U U Al O O Al O O O O O", "tags": "11010110011110111000000011111010111100011100100100101001100110111001000112222112122212121111211211121212221122211211221112111221122222221111221211111111111111111111111111111", "positions_angstrom": [[10.169, 4.162, 15.047], [6.632, 1.478, 14.563], [9.562, 9.841, 6.471], [5.531, 5.709, 11.92], [8.583, 8.67, 5.863], [1.65, 9.16, 17.568], [10.178, 6.476, 18.695], [3.155, 3.699, 8.026], [9.185, 4.072, 5.766], [9.73, 5.05, 12.102], [9.961, 1.149, 10.349], [7.925, 9.34, 15.288], [7.769, 8.09, 9.64], [2.905, 9.26, 7.759], [1.618, 10.335, 9.734], [5.38, 3.127, 9.832], [2.485, 9.034, 9.308], [1.441, 1.63, 7.462], [7.373, 2.01, 5.946], [2.531, 6.176, 7.476], [7.741, 3.559, 6.397], [5.068, 5.57, 7.756], [2.299, 7.861, 5.535], [6.284, 1.317, 8.217], [0.535, 0.026, 10.892], [1.364, 2.956, 9.773], [9.381, 7.957, 9.62], [3.21, 4.554, 12.302], [5.567, 0.802, 11.306], [8.574, 0.166, 7.488], [6.503, 10.032, 11.67], [7.752, 3.458, 8.053], [3.884, 8.705, 11.832], [6.772, 2.628, 9.071], [3.939, 5.727, 11.495], [5.928, 2.392, 11.239], [7.122, 0.737, 6.961], [2.515, 6.272, 5.858], [0.587, 4.054, 7.481], [3.045, 1.99, 13.752], [9.447, 2.77, 14.645], [3.81, 8.978, 10.217], [2.121, 0.061, 5.558], [1.067, 1.28, 5.893], [7.055, 6.198, 11.781], [4.037, 5.784, 5.381], [10.129, 0.573, 5.558], [1.501, 7.771, 9.699], [3.575, 5.255, 8.31], [0.416, 9.106, 6.983], [3.612, 5.628, 9.89], [7.108, 8.424, 6.562], [7.116, 6.787, 10.289], [5.492, 5.781, 6.195], [1.964, 9.177, 6.433], [7.252, 9.429, 10.365], [3.422, 7.177, 12.052], [1.657, 3.068, 8.198], [7.347, 8.009, 8.121], [0.399, 2.385, 10.909], [7.693, -0.038, 12.702], [6.373, 9.893, 6.402], [10.466, 6.326, 11.399], [10.308, 3.607, 11.702], [0.139, 7.722, 10.582], [0.985, 2.749, 5.184], [1.237, 5.369, 5.31], [7.467, 2.365, 10.548], [6.233, 7.219, 5.929], [6.572, 4.59, 5.869], [0.334, 4.105, 5.881], [5.427, 8.955, 12.273], [5.709, 6.588, 19.268], [2.759, 8.331, 22.911], [0.996, 3.397, 24.726], [4.508, 7.217, 23.198], [6.253, 5.81, 22.712], [9.595, 9.064, 19.17], [4.476, 1.91, 21.057], [8.012, 0.59, 24.663], [6.357, 8.169, 20.433], [4.504, 3.401, 24.724], [1.002, 0.588, 24.669], [4.501, 1.966, 23.2], [0.774, 6.97, 20.986], [1.008, 7.214, 23.204], [3.162, 9.317, 20.818], [7.999, 3.4, 24.722], [5.097, 9.828, 20.366], [1.146, 3.976, 15.749], [9.859, 10.404, 16.771], [4.052, 4.064, 15.081], [9.75, 4.55, 24.299], [7.624, 4.768, 18.517], [3.695, 5.928, 19.38], [2.746, 0.554, 22.714], [9.784, 10.576, 20.662], [6.81, 8.866, 18.464], [8.438, 2.847, 19.104], [2.749, 4.549, 24.299], [2.58, 2.368, 20.136], [6.251, 3.082, 22.904], [0.89, 8.096, 19.06], [4.5, 5.841, 24.666], [0.997, 1.964, 23.197], [4.514, 8.649, 24.726], [9.637, 5.978, 20.632], [3.104, 4.301, 20.208], [6.252, 4.551, 24.293], [8.007, 8.65, 24.724], [6.258, 8.334, 22.903], [2.954, 0.086, 17.294], [0.962, 1.798, 21.083], [9.75, 5.81, 22.718], [3.022, 4.0, 16.702], [5.43, 7.031, 16.554], [9.76, 9.802, 24.295], [9.761, 8.332, 22.911], [2.096, 5.542, 17.906], [1.09, 9.531, 20.626], [2.875, 7.875, 19.439], [1.012, 8.647, 24.732], [9.854, 4.164, 19.792], [6.239, 0.97, 20.618], [10.713, 4.709, 17.854], [8.003, 1.966, 23.193], [6.26, 9.799, 24.294], [7.729, 9.938, 20.704], [4.543, 4.852, 17.832], [6.255, 0.557, 22.712], [7.998, 5.842, 24.671], [8.007, 7.217, 23.198], [4.504, 0.59, 24.668], [2.749, 3.078, 22.914], [9.756, 0.557, 22.708], [2.744, 5.806, 22.716], [4.486, 7.557, 21.173], [8.021, 7.097, 21.025], [1.486, 2.846, 18.319], [8.274, 7.385, 16.951], [1.002, 5.839, 24.676], [2.759, 9.799, 24.3], [8.086, 2.006, 20.994], [9.75, 3.084, 22.906], [10.045, 5.167, 13.711], [6.525, 3.531, 16.483], [8.404, 0.786, 14.497], [10.285, 0.202, 14.05], [2.943, 0.448, 19.314], [2.819, 9.671, 12.619], [0.134, 9.1, 11.524], [9.578, 2.987, 17.391], [3.774, 2.189, 17.202], [7.232, 5.919, 15.056], [6.556, 1.97, 18.859], [5.813, 1.838, 16.699], [3.157, 10.013, 15.243], [9.604, 5.246, 16.149], [8.645, 7.073, 14.776], [5.098, 0.083, 17.004], [6.493, 5.855, 17.361], [7.725, 7.262, 12.812], [8.345, 9.464, 17.474], [1.934, 0.422, 14.088], [4.028, 3.51, 13.423], [1.49, 1.128, 16.265], [10.216, 7.916, 14.652], [10.729, 1.629, 17.506], [7.737, 1.014, 16.704], [9.725, 1.182, 19.005], [1.168, 1.242, 11.918], [8.143, 4.964, 11.842], [5.501, 3.045, 12.609]]}, "run_times": ["melt and quench of 2 cells with the learned potential PET-MAD, 64 runs (173 atoms): 2,999 to 6,741 s each on 4 vCPUs (AMD EPYC, Intel Xeon).", "r²SCAN relaxation, 126 runs (173 atoms): 633 to 6,068 s each on 16 vCPUs (AMD EPYC, Intel Xeon).", "HSE06 single point, 4 runs (173 atoms): 687 to 966 s each on 16 vCPUs (AMD EPYC, Intel Xeon)."]}